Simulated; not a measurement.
{"formula": "Ca3(BO3)2", "space_group": "R-3c", "property": "point defect", "of": {"defect": "Fe on Ca's site"}, "method": {"name": "r²SCAN supercell at one k-point, searched from several starting structures in PBEsol, corrected for its size, and set against HSE06's band edges", "program": "VASP 6.6.1, with our DFT code for the band edges and the permittivity, and pydefect 0.10.1 for the correction", "known_error": "Twenty-nine levels of Ti to Cu, nearly all in tetrahedral semiconductors, were 0.2 eV from measured ones on average, but both in gaps of over 3.5 eV were 0.8 too high; formation energies were 0.5 eV off for Schottky and Frenkel pairs, nearly all in halides, and a like calculation of neutral oxygen vacancies was 0.8 eV off."}, "notes": ["Charges from +4 to −4 were calculated, in a supercell of 88 atoms whose images lie 10.7 Å apart. There, at one mean-value k-point, away from Γ, VASP relaxed 50 defect structures with PBEsol, and then, with r²SCAN, the best at each charge that the defect held. A relaxation stops, often at its first step in the second functional, once it is predicted to gain under 4 meV more in the first or 8 meV in the second, and that gain is counted. One that runs out of steps may have up to 50 meV left. The size correction (after Kumagai and Oba) uses a static permittivity of 9.1 to 12.4 by axis.", "An electron that might trap itself beside it wasn't sought. Only the nearest neighbours are listed, so longer bonds may be left out.", "The remaining notes are on the crystal's structure and ground state.", "The gap in r²SCAN is typically 20 to 30% too narrow, by our tests."], "caution": "Some of these results are doubtful; see the notes after them.", "values": {"stable_charges": null, "transition_levels": null, "formation_energy_with_fermi_level_at_valence_band_top_eV": null, "formation_energy_with_fermi_level_in_mid_gap_eV": null}, "structure": {"cell": {"a": 8.624, "c": 11.773}, "sites": [["Ca", "18e", 0.3586, 0, 0.25], ["B", "12c", 0, 0, 0.1174], ["O", "36f", 0.0129, 0.1663, 0.385]], "relaxed_in": "r²SCAN", "starting_structure": "a measured one from the Crystallography Open Database"}, "ground_state": {"method": "r²SCAN", "program": "our DFT code", "energy_above_hull_meV_per_atom": 0, "magnetic_order": "none"}, "notes_on_the_results": {"notes": ["The band edges are HSE06's, by our DFT code, 6.8 eV apart. Aligned by the mean electrostatic potential, HSE06's valence-band top lies 0.81 eV below r²SCAN's, and its conduction-band bottom 0.28 eV above r²SCAN's, whose gap is 5.66 eV with the supercell's settings. Unless it is said below, a deep level stays put while those edges move, so its depth changes by that edge's shift.", "The defect's levels aren't settled, since at a charge of +4, +2 and −4 a run didn't finish or didn't settle.", "The study goes on without counting those runs of the defect, so none of the numbers below is settled. That leaves no calculated state at a charge of +4, though one there may be stable. It may lie far lower, so any formation energy below may be far too high, and any charge beyond those that were calculated is a guess. As the Fermi level rises through the gap, the defect's charge goes from +1 to 0, then −1, then −2, then −3. (+1/0) lies 2.51 eV above the valence-band top and 4.25 eV below the conduction-band bottom. (0/−1) lies 4.82 eV above the valence-band top and 1.93 eV below the conduction-band bottom. (−1/−2) lies 5.58 eV above the valence-band top and 1.17 eV below the conduction-band bottom. (−2/−3) lies 6.32 eV above the valence-band top and 0.43 eV below the conduction-band bottom.", "At a charge of 0, with four unpaired electrons and 94% of the atoms' spin on one Fe, it has 4 O at 2.00 to 2.20 Å and 2 B at 2.86 to 2.89 Å, where Ca had 8 O at 2.34 to 2.72 Å and 2 B at 2.80 Å (of which 4 O are now 2.75 to 3.09 Å away), and lies 0.4 Å off the site. At a charge of −1, with three unpaired electrons and 96% of the atoms' spin on one Fe, it has 3 O at 1.92 to 2.22 Å, where Ca had 8 O at 2.34 to 2.72 Å and 2 B at 2.80 Å (of which 2 B are now 3.12 to 3.53 Å away and 5 O are now 2.82 to 3.47 Å away), and lies 1.0 Å off the site. At a charge of +1, with five unpaired electrons and 85% of the atoms' spin on one Fe, it has 4 O at 1.90 to 1.98 Å and 2 B at 2.88 Å, where Ca had 8 O at 2.34 to 2.72 Å and 2 B at 2.80 Å (of which 4 O are now 2.90 to 3.08 Å away), and lies 0.5 Å off the site. At a charge of −2, with two unpaired electrons and 93% of the atoms' spin on one Fe, it has 2 O at 1.88 Å and 2 B at 2.13 Å, where Ca had 8 O at 2.34 to 2.72 Å and 2 B at 2.80 Å (of which 2 B are now 3.76 Å away and 6 O are now 2.84 to 3.90 Å away), and lies 1.6 Å off the site. At a charge of −3, with one unpaired electron and 86% of the atoms' spin on one Fe, it has 2 O at 1.88 Å and 2 B at 2.01 Å, where Ca had 8 O at 2.34 to 2.72 Å and 2 B at 2.80 Å (of which 2 B are now 3.87 Å away and 6 O are now 2.96 to 3.99 Å away), and lies 1.7 Å off the site.", "Formation energy, not settled: 1.27 eV with the Fermi level in mid-gap (−1.23 eV at the valence-band top and −2.26 eV at the conduction-band bottom), under the conditions of growth that favour the defect most, with chemical potentials, counted from the elements at 0 K, of 0.00 eV for Fe and −4.15 eV for Ca, in equilibrium with elemental Fe, solid Ca₂B₂O₅ from the Materials Project and solid Fe₃O₄ from the Materials Project. Where the energy is below zero, the defect would form until it had moved the Fermi level.", "At a charge of +1 the defect can capture an electron from the conduction-band bottom, which frees 4.25 eV. Its luminescence isn't settled, since its levels aren't, so these numbers are only for information. The atoms then move, by 2.3 amu^½ Å in mass-weighted distance, and give 1.27 eV to phonons, so the emission peaks at 2.98 eV. Of that relaxation, 0.46 eV is the correction for the cell's size, mostly for the ions' polarisation beyond it. The motion and its forces are only those within the cell. By the forces that set off that motion, the phonons' mean energy is 82 meV, and so the Huang–Rhys factor is 16. That makes the band 0.76 eV wide at half its height in the cold, and 0.79 eV at 300 K. The two states' parabolas cross 1.7 eV up, which is the classical barrier to capture without light. Any error in HSE06's gap passes into these energies.", "At a charge of +4, +3, +2, +1, −1 and −4 at least one starting structure didn't settle, or rearranged the whole cell, and is left out. Where Fe has a partly filled d or f shell, its levels are less sure, since r²SCAN misplaces such a shell.", "The remaining notes are on the crystal's structure and ground state.", "Learned potentials relaxed some other structures of this formula and put them higher, and DFT didn't calculate them, so one may still be lower."]}, "run_times": {"this_property": ["Our DFT code, r²SCAN single point (22 atoms, 50 k-points): 4 s on 4 vCPUs (AMD EPYC 9R45).", "Our DFT code, HSE06 single point with band energies (22 atoms, 3×3×3 k-mesh, bands at 1 k-point): 49 s on 16 vCPUs (AMD EPYC).", "Our DFT code, r²SCAN single point with band energies (22 atoms, 108 k-points, bands at 4 k-points): 10 s on 4 vCPUs (AMD EPYC).", "Our DFT code, r²SCAN DFPT Γ-point phonons, permittivity and Born charges with their ground state (22 atoms, 50 k-points, further k-points of its own for the field's response): 35 s on 16 vCPUs (AMD EPYC).", "pydefect, finite-size charge corrections, 43 runs: 2 to 3 s each on 4 vCPUs, summing to 97 s.", "Its runs, timed or not, include those on the perfect crystal, and any on an element, but not those behind its hull of competing phases."]}}